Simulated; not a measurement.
{"formula": "YMnF5", "space_group": "C2/c", "property": "magnetic ground state among collinear orders", "method": {"name": "r²SCAN+U (U = 1.7 eV on Mn)", "program": "dft", "known_error": "On oxides and halides with a U in our tests, it told rightly whether a magnet has a net moment or is an antiferromagnet in 158 of 184, missed measured ordered moments by 0.3 μB on average, and gave an order to 10 of 11 that really have none. Its competing phases and elements may have used one too. Put on one zero, their energies agreed within 0.13 meV per atom in nine of ten, but about one magnetic run in fifty ended in another state."}, "notes": ["The moments are spins alone, and a site's is that within a sphere whose radius is about 0.4 of its atom's shortest bond.", "In our tests on five chlorides and bromides, the gap in r²SCAN with a U was up to 1.5 eV too narrow. We have tested no fluoride, whose gap may be several eV too narrow."], "caution": "Some of these results are doubtful; see the notes after them.", "structure": {"cell": {"a": 9.132, "b": 6.852, "c": 7.591, "beta": 113.96}, "sites": [["Y", "4e", 0, 0.4493, 0.25], ["Mn", "4a", 0, 0, 0], ["F", "4e", 0, 0.1238, 0.25], ["F", "8f", 0.009, 0.3187, 0.963], ["F", "8f", 0.245, 0.0287, 0.6288]], "relaxed_in": "r²SCAN+U (U = 1.7 eV on Mn)", "starting_structure": "a calculated one from the Alexandria database"}, "values": {"magnetic_order": "antiferromagnetic", "kind_of_order_is_decided_in_this_method": true, "net_moment_μB_per_formula_unit": 0.0, "site_moments_μB": {"Mn": [4.21, -4.21]}, "list_of_orders": [{"order": "spins opposed in all of the Mn–Mn pairs at 3.80 Å, all at 5.71 Å and none at 5.74 Å", "energy_meV_per_magnetic_atom": -6.0}, {"order": "the ground state's order (spins opposed in all of the Mn–Mn pairs at 3.80 Å, none at 5.71 Å and all at 5.74 Å)", "energy_meV_per_magnetic_atom": -6.0}, {"order": "spins opposed in all of the Mn–Mn pairs at 3.80 Å, half at 5.71 Å and half at 5.74 Å", "energy_meV_per_magnetic_atom": -5.9}, {"order": "spins opposed in half of the Mn–Mn pairs at 3.80 Å, none at 5.71 Å and half at 5.74 Å", "energy_meV_per_magnetic_atom": -3.0}, {"order": "parallel spins", "energy_meV_per_magnetic_atom": 0}]}, "ground_state": {"method": "r²SCAN+U", "program": "dft", "energy_above_hull_meV_per_atom": 70}, "notes_on_the_results": {"notes": ["By their coarse meshes of k-points, the list's energies can be several meV off.", "Spins are opposed in all of the Mn–Mn pairs at 3.80 Å. The spins form alternating (001) layers, 3.5 Å apart.", "This is the lowest state found from eight collinear starts. The list's distances and energies, per Mn, are from rougher runs with fewer k-points, on the structure relaxed from parallel spins. With the full k-points, and relaxed only where that promised a gain, this state lies 6.0 meV per Mn below parallel spins. Relaxing this order promised next to no gain, so its structure is the one to which the parallel start relaxed. The list leaves out further states, from −3.0 up."]}}